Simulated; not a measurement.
{"formula": "MgSc2Se3", "space_group": "Immm", "property": "band gap", "method": {"name": "HSE06, without phonons or spin–orbit coupling", "program": "dft", "known_error": "In our tests HSE06 closed several narrow gaps, of up to 0.3 eV, and an optical one of 0.75 eV. A zero can also be false where the real crystal has a lower symmetry."}, "notes": ["The calculation keeps the crystal's symmetry, so it could miss a gap that needs orbitals or charges to order, or atoms to pair."], "values": {"band_gap_eV": 0.0}, "structure": {"cell": {"a": 3.823, "b": 5.456, "c": 11.754}, "sites": [["Mg", "2a", 0, 0, 0], ["Sc", "4i", 0, 0, 0.3312], ["Se", "2d", 0.5, 0, 0.5], ["Se", "4j", 0.5, 0, 0.1611]], "relaxed_in": "r²SCAN", "starting_structure": "a calculated one from the Alexandria database"}, "ground_state": {"method": "r²SCAN", "program": "dft", "energy_above_hull_meV_per_atom": 82, "band_gap_eV": 0.0, "magnetic_order": "none"}, "run_times": {"this_property": ["HSE06 single point with band energies (6 atoms, 135 k-points, bands at 7 k-points): 19 s on 16 vCPUs (AMD EPYC)."]}}